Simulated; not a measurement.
{"formula": "GaGeI", "space_group": "Cmcm", "property": "spin–orbit splittings at the band edges", "method": {"name": "r²SCAN with spin–orbit coupling", "program": "dft", "known_error": "In our tests on 11 semiconductors with no atom heavier than tellurium, r²SCAN's split-off energies were typically 5% under the measured ones (in Carrier and Wei, arXiv:cond-mat/0403409), while its gaps are usually too narrow, and its spin splittings have had only one test against measurement (Sakano et al., arXiv:1205.3005)."}, "notes": ["The bands, and so the gap, were made self-consistent with spin–orbit coupling, with no atom moved.", "The crystal has an inversion, which with time reversal keeps every level twofold, so no band's spins are split.", "Coordinates of k are in the reciprocal axes of the conventional cell."], "caution": "The crystal's structure or ground state is in some doubt; see the notes after the results.", "structure": {"cell": {"a": 4.257, "b": 21.024, "c": 4.009}, "sites": [["Ga", "4c", 0, 0.0907, 0.25], ["Ge", "4c", 0, 0.5343, 0.25], ["I", "4c", 0, 0.8218, 0.25]], "relaxed_in": "r²SCAN+rVV10", "starting_structure": "a calculated one from the Open Quantum Materials Database"}, "values": {"r²SCAN_gap_without_the_coupling_eV": 0.53, "r²SCAN_gap_with_the_coupling_eV": 0.5, "valence_top_at": "zone-boundary point k = (0, 1, 0)", "conduction_bottom_at": "near k = (0, 1, 0.47)", "valence_spin_splitting_meV": 0, "valence_spin_splitting_coefficient_α_eV_Å": 0, "conduction_spin_splitting_meV": 0, "conduction_spin_splitting_coefficient_α_eV_Å": 0}, "ground_state": {"method": "r²SCAN+rVV10", "program": "dft", "energy_above_hull_meV_per_atom": 0, "magnetic_order": "none"}, "notes_on_the_results": {"notes": ["Without the coupling, neither edge is a threefold level that lies clear of the other bands, so no split-off energy is given.", "The remaining notes are on the crystal's structure and ground state.", "In r²SCAN+rVV10, a gap as narrow as this crystal's is often half the real one, or less."]}, "run_times": {"this_property": ["r²SCAN single point, 2 runs (6 atoms): 3 s (60 k-points) and 14 s (243 k-points) on 4 vCPUs.", "r²SCAN single point with band energies, 4 runs (6 atoms, 128 k-points): from 6 s (bands at 18 k-points) to 13 s (bands at 10 k-points) on 4 vCPUs, summing to 42 s.", "r²SCAN+SOC single point with band energies (6 atoms, 80 k-points, with a search for the band edges over many further k-points): 11 s on 16 vCPUs (AMD EPYC).", "Together these used 6.9 vCPU-minutes."]}}